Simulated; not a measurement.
{"formula": "CaGa4O7", "space_group": "C2/c", "property": "barrier to an ion's migration", "of": {"ion": "Ca", "charge": 2, "mechanism": "interstitial", "path": "the easiest"}, "method": {"name": "HSE06 in a supercell, on paths from nudged elastic bands in the learned potential PET-MAD", "program": "The DFT code, with UPET 0.3.1 and ASE 3.30 for the paths", "known_error": "In our tests on 21 barriers of charged defects in insulators, nearly all of them vacancies, HSE06 missed the measured one by 0.16 eV on average and was too low in 17, where r²SCAN missed by 0.13 eV."}, "notes": ["The barrier is the least energy, above the lowest form of one isolated interstitial, at which the hops that were found join into an endless path. The energy to make the interstitial, its binding to other defects, and zero-point motion are left out.", "The potential's own figures, the hops' lengths and the size corrections come from structures that the learned potential PET-MAD relaxed and DFT didn't. The potential was trained on r²SCAN, and has no notion of charge.", "Each energy has its own size correction, for the strain between the defect and its periodic copies, which the potential finds in a cell of 288 atoms. By a sum over point charges, the charge's interaction with its copies makes the barrier too high by about 1.0 eV divided by the static permittivity, which wasn't calculated.", "HSE06 samples the supercell's whole zone with one special k-point.", "The search follows a limited number of forms and hops, and can miss a lower path.", "Fixed settings of the search for hops, unless a run says otherwise: BFGS relaxes the defect's forms to 0.015 eV/Å or for 150 steps, whichever comes first. Each hop is first relaxed halfway along, in up to 5 of the roomiest ways past the atoms in between. Only hops that may bear on a barrier, and a few more, get a band, by one of those ways. Another way gets one only if its middle lies below that band's top, so a lower way can be missed. A band starts with 5 to 9 images between its ends, and has springs of 1 eV/Å² and the improved tangent. FIRE moves it to 0.3 eV/Å or for 25 steps, and then, with its top image climbing and looser limits for the others, to 0.04 eV/Å or for 80 steps. A band that passes a resting place is split there. A top image that hasn't settled is then moved on its own, by BFGS. A hop is given up if its ends relax to other places, if over 0.12 eV/Å is left on its top image, or if an atom jumps over 2.2 Å between images. In a larger cell BFGS relaxes each form and saddle to 0.01 eV/Å or for 110 steps, with a saddle kept from moving along its band. Any band still running 120 minutes into the search is stopped, and so is any relaxation at 180 minutes.", "Fixed settings of DFT's correction of a hop: it takes up to 10 quasi-Newton steps, which start from the potential's force constants and move no atom over 0.2 Å. They end once the next is predicted to change the energy by under 0.02 eV, or 0.06 after the last that is allowed, and that change is added. A saddle whose first forces reach 0.15 eV/Å (rms) is also tested by a step off it, if any step is left. HSE06 takes its own such steps after the semilocal functional's, from that one's geometry and force constants wherever it has settled the cell.", "The remaining notes are on the crystal's structure and ground state.", "The gap in r²SCAN is typically 20 to 30% too narrow, by our tests."], "caution": "Some of these results are doubtful; see the notes after them.", "values": {"barrier_eV": 0.87, "path_crosses_the_crystal": "along [101]", "hops_calculated_in_DFT": [{"between": "two like interstitial sites", "atoms_move_by_Å": [3.54, 3.54], "saddle_above_the_lowest_form_eV": 0.87}, {"between": "two like interstitial sites", "atoms_move_by_Å": [2.97, 2.97], "saddle_above_the_lowest_form_eV": 0.87}, {"between": "two like interstitial sites", "atoms_move_by_Å": [3.54, 2.97], "saddle_above_the_lowest_form_eV": 0.88}], "neighbours_of_the_ion_that_moves_farthest": {"at_the_limiting_saddle": "3 O at 2.15 to 2.30 Å, 2 more O at 2.58 Å and 6 Ga at 2.90 to 3.34 Å", "nearest_other_atom_there": "O at 2.96 Å", "nearest_O_there_had_they_not_moved": "2.04 to 2.23 Å"}, "size_correction_in_the_barrier_eV": -0.05, "by_the_learned_potential_alone": {"barrier_eV": 0.93, "energies_along_the_limiting_hop_without_size_correction_eV": [0.0, 0.02, 0.38, 0.87, 0.98, 0.87, 0.39, 0.03, 0.0], "limiting_hop_bows_by_Å": 0.7}}, "structure": {"cell": {"a": 13.113, "b": 9.119, "c": 5.617, "beta": 104.78}, "sites": [["Ca", "4e", 0, 0.2066, 0.25], ["Ga", "8f", 0.121, 0.4365, 0.7447], ["Ga", "8f", 0.16, 0.0852, 0.8134], ["O", "4e", 0, 0.464, 0.25], ["O", "8f", 0.1136, 0.25, 0.6355], ["O", "8f", 0.1141, 0.0659, 0.0935], ["O", "8f", 0.1929, 0.4384, 0.0801]], "relaxed_in": "r²SCAN", "starting_structure": "a measured one from the Crystallography Open Database"}, "ground_state": {"method": "r²SCAN", "program": "dft", "energy_above_hull_meV_per_atom": 0, "magnetic_order": "none"}, "notes_on_the_results": {"notes": ["The supercell has 48 atoms and repeats every 8.7 Å, with the crystal's lattice held. The interstitial is made by adding Ca²⁺, against a uniform background charge, so no polaron goes with it. The lattice is r²SCAN's, and HSE06's own could give another barrier. The potential has no notion of charge, so its own energies may be those of another charge.", "As the potential relaxes it, without DFT, the interstitial is at (0.27, 0.25, 0.57), with 4 O at 2.23 to 2.48 Å, 2 more O at 2.64 Å and 6 Ga at 2.94 to 3.29 Å.", "The path also needs 1 other kind of hop, with a lower saddle, which this calculation left to the potential.", "For comparison, r²SCAN by the DFT code puts the limiting saddle 0.89 eV above the same form of the interstitial, with the same correction for the cell's size, where HSE06 has 0.87.", "On the interstitial and the saddle as r²SCAN had relaxed them, HSE06 found forces of 0.05 and 0.06 eV/Å (rms), for which the change from relaxing, under 0.02 eV, was only estimated.", "Of 10 candidate hops, the potential has a finished band for each. With no correction for the cell's size, it has the limiting hop's top at 0.98 eV. The lowest hops that this calculation left to the potential are one of 0.78 Å, with its top at 0.03 eV; one of 5.62 Å along c, at 2.20 eV; one of 5.08 Å, at 2.68 eV.", "In the supercell the potential has 0.97 eV for the saddle that limits its own easiest path, and on the same structures, with no atom moved, a second potential, PET-OMat, has 1.11 eV."]}, "run_times": {"this_property": ["HSE06 single point, 5 runs: from 18 s (24 atoms, 12 k-points) to 28 s (49 atoms, 1 k-point, charged cell) on 16 vCPUs (AMD EPYC), summing to 2.0 min.", "r²SCAN single point, 12 runs: from 7 s (24 atoms, 12 k-points) to 19 s (49 atoms, 1 k-point, charged cell) on 4 vCPUs (AMD EPYC), summing to 2.6 min.", "The learned potential PET-MAD, relaxations and nudged elastic bands for an interstitial's hops, then single points of the smaller cell in PET-OMat (49 atoms, at least 10 paths, minima and saddles relaxed again with 289 atoms): 41 min on 16 vCPUs (AMD EPYC).", "The learned potential PET-MAD, finite-difference Hessian to precondition DFT's steps, 4 runs (49 atoms): 41 to 48 s each on 4 vCPUs (AMD EPYC), summing to 2.9 min.", "Together these used 12 vCPU-hours."]}}